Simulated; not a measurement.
{"formula": "EuNbF6", "space_group": "R-3m", "property": "magnetic ground state among collinear orders", "method": {"name": "r²SCAN", "program": "dft", "known_error": "On compounds whose moments are Eu's in our tests, it told rightly whether a magnet has a net moment or is an antiferromagnet in 40 of 65, gave a net moment to 25 of the 51 antiferromagnets, and gave moments to all 6 that have no magnetic order. Its competing phases and elements may have used any of our builds. Put on one zero, their energies agreed within 0.13 meV per atom in nine of ten, but about one magnetic run in fifty ended in another state."}, "notes": ["The moments are spins alone, and a site's is that within a sphere whose radius is about 0.4 of its atom's shortest bond. That holds only a third to three quarters of a 4d or 5d ion's spin.", "r²SCAN can make the volume of a compound of divalent Eu 5% too small.", "r²SCAN puts europium's filled 4f states too high, so the real gap may be much wider than r²SCAN's."], "caution": "Some of these results are doubtful; see the notes after them.", "values": {"magnetic_order": "ferromagnetic", "kind_of_order_is_decided_in_this_method": true, "net_moment_μB_per_formula_unit": 8.0, "magnetisation_T": 0.56, "site_moments_μB": {"Eu": 6.59, "Nb": 0.6}, "list_of_orders_from_another_structure_or_filling": [{"order": "parallel spins", "energy_meV_per_magnetic_atom": 0}, {"order": "spins opposed in 2/3 of the Nb–Nb pairs at 6.07 Å and 1/3 of the Eu–Nb pairs at 4.37 Å", "energy_meV_per_magnetic_atom": 8.9}, {"order": "spins opposed in 1/3 of the Nb–Nb pairs at 6.07 Å and half of the Eu–Nb pairs at 4.37 Å", "energy_meV_per_magnetic_atom": 15.0}, {"order": "spins opposed in all of the Nb–Nb pairs at 6.07 Å and half of the Eu–Nb pairs at 4.37 Å", "energy_meV_per_magnetic_atom": 15.1}, {"order": "Eu opposed to Nb (spins opposed in none of the Nb–Nb pairs at 6.07 Å and all of the Eu–Nb pairs at 4.37 Å)", "energy_meV_per_magnetic_atom": 40}]}, "structure": {"cell": {"a": 6.3, "c": 14.579}, "sites": [["Eu", "3a", 0, 0, 0], ["Nb", "3b", 0, 0, 0.5], ["F", "18h", 0.1544, 0.8456, 0.5739]], "relaxed_in": "r²SCAN", "starting_structure": "a calculated one, made by putting other elements into a structure from the Materials Project or the Crystallography Open Database and relaxing it with the learned potential PET-OMat"}, "ground_state": {"method": "r²SCAN", "program": "dft", "energy_above_hull_meV_per_atom": 75}, "notes_on_the_results": {"notes": ["By their coarse meshes of k-points, the list's energies can be several meV off.", "The runs in the list of orders had another structure, spin state or filling of the orbitals than the ground state, so their energies don't measure the coupling of its spins.", "The crystal's relaxation began in space group Fm-3m with 8 atoms in the primitive cell, and didn't keep that symmetry.", "This is the lowest state found from 23 collinear starts. The list's distances and energies, per Eu or Nb atom, are from rougher runs with fewer k-points, on one structure close to the final one. With the two compared states relaxed and with the full k-points, the best other state lies 8.9 meV per Eu or Nb atom higher. The list leaves out further states, from +18.8 up.", "The starting structure's symmetry leaves electrons in a partly filled degenerate level, so strains that split it were tried too, and led to this state.", "Parallel spins gain 78 meV per Eu or Nb atom on leaving the crystal's symmetry, under which the electrons share a degenerate level's orbitals equally. That comes from filling some of those orbitals rather than others, together with the distortion, and mostly from the filling if the atoms hardly move."]}}